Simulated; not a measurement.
{"formula": "Rb2NpS4", "space_group": "I4/mmm", "property": "band gap", "method": {"name": "HSE06, without phonons or spin–orbit coupling", "program": "dft", "known_error": "We have no test on such magnets, and in our tests on four magnetic dioxides of actinides HSE06 missed the measured gap by 0.3 eV on average."}, "notes": ["Whether the gap is direct is judged in the zone of the magnetic cell, which is twice as large as the crystal's primitive cell and folds its bands.", "HSE06 with spin–orbit coupling isn't set up here for magnets.", "Spin–orbit coupling, which is left out, splits a partly filled f shell, and may change this gap markedly.", "The remaining notes are on the crystal's structure and ground state.", "A partly filled 5f shell has several states in r²SCAN, and a calculation can end in one that is up to 0.1 eV per atom above the lowest, with another gap and another ranking of the magnetic orders.", "The ground state's moments on neptunium are the spins alone, without the orbital moments that spin–orbit coupling brings. The real moments on neptunium, and their order, may be quite different, or they may vanish.", "r²SCAN puts the filled 5f levels of neptunium too high and the empty ones too low, so the real gap may be much wider than r²SCAN's.", "The ground state's two gaps alone don't show whether spin–orbit coupling has inverted the bands.", "r²SCAN+rVV10 can choose the wrong magnetic order, or give one to a crystal that really has none."], "values": {"band_gap_eV": 1.0, "gap_type": "indirect", "least_direct_gap_eV": 1.09, "band_gap_with_spin_orbit_eV": null}, "structure": {"cell": {"a": 5.129, "c": 16.317}, "sites": [["Rb", "4e", 0, 0, 0.3545], ["Np", "2a", 0, 0, 0], ["S", "4c", 0, 0.5, 0], ["S", "4e", 0, 0, 0.1497]], "relaxed_in": "r²SCAN+rVV10", "starting_structure": "a calculated one from the Alexandria database"}, "ground_state": {"method": "r²SCAN+rVV10", "program": "dft", "energy_above_hull_meV_per_atom": 117, "band_gap_eV": 0.44, "band_gap_with_spin_orbit_eV": 0.11, "magnetic_order": "antiferromagnetic"}, "run_times": {"this_property": ["HSE06 single point with band energies (14 atoms, 3×3×3 k-mesh, bands at 9 k-points, spin-polarised): 8.9 min on 16 vCPUs (Intel Xeon).", "PBEsol+U single point, 3 runs (14 atoms, 6 k-points, spin-polarised): 28 s to 1.7 min each on 4 vCPUs (Intel Xeon), summing to 3.5 min.", "PBEsol+U search for the lowest filling of the orbitals (14 atoms, 6 k-points, spin-polarised, light settings): 7.2 min on 4 vCPUs (Intel Xeon).", "HSE06 single point, with its SCF unconverged (14 atoms, 3×3×3 k-mesh, spin-polarised): 79 s on 16 vCPUs (Intel Xeon).", "HSE06 single point (14 atoms, 3×3×3 k-mesh, spin-polarised): 2.2 min on 16 vCPUs (AMD EPYC).", "Together these used 4.0 vCPU-hours."]}}